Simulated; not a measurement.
{"formula": "SrPd2Al5", "space_group": "Immm", "property": "plasma frequency and Fermi velocity", "method": {"name": "r²SCAN", "program": "The DFT code and BoltzTraP2 26.3.1", "known_error": "In our tests on 28 metals, its plasma frequencies missed the measured ones by 13% in the median and were mostly too high, most of all in the magnets Fe and FeSn, at 1.7 and 2.6 times the measured."}, "notes": ["BoltzTraP2 interpolated the bands from 244 irreducible k-points. The sums over the Fermi surface are at 300 K, without spin–orbit coupling. The plasma frequency is Drude's, unscreened. All electrons are taken to have one mean free path λ, which isn't calculated. Correlations that make electrons heavier are left out."], "structure": {"cell": {"a": 4.11, "b": 7.346, "c": 10.009}, "sites": [["Sr", "2a", 0, 0, 0], ["Pd", "4j", 0.5, 0, 0.2612], ["Al", "2d", 0.5, 0, 0.5], ["Al", "8l", 0, 0.1876, 0.346]], "relaxed_in": "r²SCAN", "starting_structure": "a calculated one from the Open Quantum Materials Database"}, "values": {"plasma_frequency_eV": 4.98, "rms_fermi_velocity_1e5_m_per_s": 7.83, "resistivity_times_mean_free_path_1e-16_ohm_m2": 16.6, "lowest_plasma_frequency_eV": 4.44, "highest_plasma_frequency_eV": 5.57, "resistivity_times_mean_free_path_along_best_axis_1e-16_ohm_m2": 14.1, "resistivity_times_mean_free_path_along_worst_axis_1e-16_ohm_m2": 19.0}, "ground_state": {"method": "r²SCAN", "program": "dft", "energy_above_hull_meV_per_atom": 0, "magnetic_order": "none"}, "notes_on_the_results": {"notes": ["The plasma frequency is 5.57 eV along a, 4.87 along c and 4.44 along b, with a root mean square of 4.98. On their own k-mesh, these sums have 0.29 states per eV and atom at the Fermi level.", "The resistivity times λ is 14.1 × 10⁻¹⁶ Ω m² along a, 17.6 along c and 19.0 along b, with a harmonic mean of 16.6."]}, "run_times": {"this_property": ["r²SCAN single point with band energies (8 atoms, 288 k-points, bands at 98 k-points): 16 s on 4 vCPUs (AMD EPYC).", "r²SCAN single point with band energies, 2 runs (8 atoms, 288 k-points): 9 s (bands at 244 k-points) and 10 s (bands at 320 k-points) on 16 vCPUs (AMD EPYC).", "BoltzTraP2, band interpolation and Boltzmann transport, 2 runs (8 atoms): 8 s (6 bands, 244 irreducible k-points) and 9 s (5 bands, 98 irreducible k-points) on 4 vCPUs (AMD EPYC).", "Together these used 7.3 vCPU-minutes."]}}